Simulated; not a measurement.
{"material": "amorphous LaAlO₃", "defect": "Zr in place of Al", "method": "These results are calculated by density functional theory, in the hybrid HSE06 unless a key names another functional. The film is modelled by 6 periodic cells, with no surface, which were chosen from 8 for a low energy and a wide gap. First the learned potential PET-MAD-S 1.6 quenched them from the melt at about 60 K/ps, with springs to keep hot anions from pairing. r²SCAN then aged each by keeping whichever of over 100 local disturbances lowered it, and r²SCAN+rVV10 relaxed it to zero stress. Plain r²SCAN then relaxed its atoms once more. Each site is a random Al atom of a cell. The film only relaxes about the defect, and isn't melted or annealed with it, so an impurity that was there during growth may be bonded otherwise. Our plane-wave PAW DFT code relaxed each charge at fixed volume and spin, first in r²SCAN (500 eV) from distorted starts and from the neighbouring charges' structures, and then in HSE06 (450 eV) from the best of those, at the k-point (¼, ¼, ¼), with Γ too for the band edges. Spin–orbit coupling and zero-point motion are left out. Charged cells have Kumagai and Oba's correction, and vertical levels that of Gake et al., both in our own code, with the film's dielectric constants from perturbation theory in r²SCAN, at Γ in one to three of its cells.", "known_error": "In our tests, mostly on vacancies, H and main-group guests in oxides and nitrides, a site's thermodynamic level in HSE06 moved by 0.05 eV in VASP at the same structures (root mean square), by 0.2 in a cell four times as large, and by 0.2 with 60% more starts, which moved a mean of six sites by 0.1. Most hardly moved, and a few by 1 eV or more. Those starts moved HSE06's vertical levels by 0.4 eV, and formation energies in both HSE06 and r²SCAN by 0.2, apart from two sites in Si₃N₄. Where we compared them, HSE06's gaps of such cells lay from about 1.5 eV under measured ones (SiO₂ and AlN) to about 1 over (Nb₂O₅), so whether a level near an edge is in a real film's gap isn't settled.", "check_against_measurements": "In HSE06, eleven vertical levels in amorphous oxides were 0.9 eV from measured absorption, photoemission and detrapping energies (root mean square), which misses our bar of 0.6, though an absorption also has the attraction that these leave out. The error in a change was 1.2 eV, against 2.1 for predicting none. HSE06's thermodynamic levels in two silicate glasses failed against redox potentials in melts: under 80% of pairs were in order, and changes were worse than predicting none. A melt compensates each charge and these cells don't, and the errors follow the defect's charge, by about 1 eV for each unit.", "definitions": "A level is the Fermi level at which two relaxed charges are equal in energy, whatever barrier lies between them. A vertical level keeps the atoms of its first charge, and has no attraction between electron and hole. Each method's edges are its own highest filled and lowest empty levels of the same cell with nothing added. They can be tail states, and they and the film's own traps can lie on the miscoordinated atoms that a fast quench leaves. U is the level at which a charge gains an electron less that at which it loses one. It is given only at sites where every carrier is on or beside the defect, and the spin on the Zr changes in both steps with no bond between anions made or broken, so its mean needn't be the difference of the mean levels. A carrier counts as spread if under about half of it lies in a sphere of 15 atoms' volume. So small a cell can't hold a shallow, hydrogen-like state. A state with no unpaired electron is spin-restricted. Each method has its own state of each charge, which is the lowest that it found, except that one with a spread carrier has to be 0.7 eV lower to count, and one with a carrier trapped elsewhere 0.5 eV. Charges that weren't tried can be lower, as the film itself can trap further carriers. A bond is any contact within 0.45 Å of the covalent radii's sum that no third atom bridges at over 80°. Formation energies have the Fermi level at the method's own valence edge, and exchange atoms with ω-Zr and fcc Al. They leave out what the glass itself gained, where undoing the defect shows a gain. If the Zr held all the change, its formal valence would be the charge plus 3. An atom's spin or share is that in its Voronoi cell.", "charges_tried": ["+1", "0", "−1"], "site": "1 of 6", "place_angstrom": [5.11, 5.37, 9.05], "bonds_of_the_Al_that_was_there_in_r2scan": "O at 1.74, O at 1.76, O at 1.76, O at 1.78 Å", "the_host_cells_atoms_by_number_of_bonds_in_r2scan": {"Al": {"4": 18, "5": 3}, "La": {"6": 6, "7": 9, "8": 5, "9": 1}, "O": {"3": 19, "4": 42, "5": 2}}, "structure_before_relaxing_made_from_the_r2scan_host": {"lattice_angstrom": [[11.308, -0.097, 0.206], [-0.097, 11.416, 0.007], [0.204, 0.007, 11.607]], "positions_angstrom": {"Al1": [1.47, 2.74, 6.25], "Al2": [2.61, 8.55, 4.9], "Al3": [10.72, 0.56, 5.37], "Al4": [3.9, 3.0, 1.41], "Al5": [9.84, 9.94, 7.42], "Al6": [2.59, 4.5, 3.79], "Al7": [10.85, 7.65, 5.43], "Al8": [9.4, 4.23, 0.49], "Al9": [3.88, 0.74, 11.05], "Al10": [4.68, 2.21, 4.29], "Al11": [1.26, 10.45, 0.66], "Al12": [3.54, 9.13, 10.35], "Al13": [1.08, 6.88, 10.67], "Al14": [7.06, 7.38, 7.76], "Al15": [10.46, 9.15, 10.4], "Al16": [0.74, 9.8, 3.15], "Al17": [0.61, 4.41, 1.35], "Al18": [4.67, 7.02, 3.39], "Al19": [3.34, 0.16, 5.91], "Al20": [7.64, 9.97, 2.11], "La21": [6.93, 4.98, 2.39], "La22": [7.05, 3.17, 10.75], "La23": [7.0, 4.27, 6.32], "La24": [4.63, 10.68, 2.52], "La25": [1.61, 1.46, 2.86], "La26": [2.09, 5.69, 7.29], "La27": [3.55, 5.96, 0.56], "La28": [10.14, 7.19, 1.77], "La29": [7.06, 10.79, 10.01], "La30": [7.03, 7.64, 11.42], "La31": [4.37, 8.85, 7.37], "La32": [9.77, 5.81, 8.59], "La33": [1.37, 3.31, 9.9], "La34": [1.24, 11.2, 8.58], "La35": [10.24, 0.76, 11.65], "La36": [6.98, 11.3, 6.13], "La37": [7.73, 7.98, 4.71], "La38": [4.73, 2.14, 8.08], "La39": [10.33, 4.53, 4.85], "La40": [9.42, 1.89, 8.11], "La41": [8.16, 1.67, 3.16], "O42": [8.83, -0.09, 1.9], "O43": [5.46, 1.11, 10.31], "O44": [1.05, 4.07, 3.05], "O45": [3.28, 5.95, 3.18], "O46": [8.37, 1.33, 10.23], "O47": [6.22, 4.05, 8.69], "O48": [2.42, 3.74, 0.78], "O49": [3.03, 7.37, 6.08], "O50": [0.83, 0.72, 0.96], "O51": [9.27, 3.98, 6.99], "O52": [4.03, 8.61, 3.82], "O53": [9.3, 4.18, 10.26], "O54": [8.14, 8.28, 2.21], "O55": [8.94, 9.78, 10.97], "O56": [5.25, 9.03, 9.96], "O57": [11.01, 3.25, 0.4], "O58": [10.76, 9.21, 8.68], "O59": [0.01, 11.2, 3.86], "O60": [0.2, 9.25, 1.59], "O61": [5.29, 3.91, 0.98], "O62": [2.28, 4.11, 5.46], "O63": [8.03, 6.43, 6.65], "O64": [5.95, 1.5, 3.35], "O65": [5.06, 2.96, 5.77], "O66": [0.86, 5.82, 9.3], "O67": [6.89, 10.2, 3.76], "O68": [5.47, 5.98, 10.64], "O69": [3.55, 4.52, 8.88], "O70": [0.3, 2.2, 5.05], "O71": [9.04, 0.99, 5.26], "O72": [10.21, 4.85, 2.09], "O73": [9.87, 6.86, 4.19], "O74": [2.8, 9.53, 8.83], "O75": [7.05, 1.78, 7.45], "O76": [2.47, 1.4, 6.81], "O77": [3.68, 3.2, 3.19], "O78": [5.31, 6.98, 1.72], "O79": [2.21, 10.49, 2.44], "O80": [11.23, 1.38, 9.61], "O81": [0.78, 3.56, 7.61], "O82": [0.45, 10.33, 10.75], "O83": [5.43, 6.63, 7.86], "O84": [3.59, 0.8, 4.32], "O85": [8.13, 3.95, 4.2], "O86": [8.21, 5.77, 0.66], "O87": [6.28, 10.05, 0.96], "O88": [6.06, 6.34, 4.24], "O89": [0.99, 5.96, 0.57], "O90": [4.71, 11.34, 6.86], "O91": [3.79, 1.29, 1.13], "O92": [8.23, 3.04, 1.16], "O93": [2.86, 1.42, 9.79], "O94": [11.26, 6.31, 6.47], "O95": [3.17, 10.48, 11.45], "O96": [10.81, 7.54, 10.97], "O97": [0.94, 8.45, 4.29], "O98": [9.76, 8.92, 5.99], "O99": [7.98, 7.35, 9.24], "O100": [2.65, 7.69, 10.85], "O101": [6.69, 8.86, 6.8], "O102": [10.95, -0.05, 6.99], "O103": [2.56, 10.01, 5.87], "O104": [8.41, 10.8, 7.94], "Zr105": [5.11, 5.37, 9.05]}}, "gap_in_hse06_ev": 5.22, "gap_in_r2scan_ev": 4.06, "levels": [{"charges": "+1/0", "above_valence_edge_in_hse06_ev": 4.17, "below_conduction_edge_in_hse06_ev": 1.05, "above_valence_edge_in_r2scan_ev": 3.3}, {"charges": "0/−1", "above_valence_edge_in_hse06_ev": 4.95, "below_conduction_edge_in_hse06_ev": 0.27, "above_valence_edge_in_r2scan_ev": 4.15}], "vertical_levels": [{"from_charge": "0", "to_charge": "+1", "above_valence_edge_in_hse06_ev": 2.9, "below_conduction_edge_in_hse06_ev": 2.32}, {"from_charge": "−1", "to_charge": "0", "above_valence_edge_in_hse06_ev": 4.08, "below_conduction_edge_in_hse06_ev": 1.14}], "u_by_charge_in_hse06_ev": {"0": 0.78}, "states_in_hse06": [{"charge": "+1", "unpaired_electrons": 0, "lowest_of_the_charges_tried_at_fermi_levels": "below 4.17 eV", "formation_energy_in_r2scan_ev": -2.08, "correction_included_in_hse06_ev": 0.29, "bonds_of_the_added_Zr": "O at 1.92, O at 1.93, O at 1.96, O at 1.96 Å", "unpaired_electrons_tried_in_either_method": [0], "starts": {"HSE06": 1, "r²SCAN": 7}, "largest_force_ev_per_angstrom": 0.027, "relaxed_positions_of_atoms_that_moved_over_0.15_angstrom": {"Al14": [7.13, 7.51, 7.7], "Al18": [4.71, 7.02, 3.54], "La22": [7.08, 3.01, 10.81], "La23": [6.94, 4.51, 6.17], "La26": [1.91, 5.69, 7.24], "La27": [3.48, 6.06, 0.79], "La29": [7.06, 10.83, 9.85], "La30": [7.08, 7.77, 11.51], "O51": [9.1, 3.98, 7.0], "O65": [5.25, 2.85, 5.76], "O68": [5.43, 6.11, 10.87], "O69": [3.44, 4.45, 8.81], "O75": [6.96, 1.43, 7.85], "O78": [5.34, 7.0, 1.88], "O83": [5.51, 6.72, 7.64]}}, {"charge": "0", "unpaired_electrons": 1, "carriers": "on or beside the defect", "lowest_of_the_charges_tried_at_fermi_levels": "above 4.17 eV and below 4.95 eV", "formation_energy_in_r2scan_ev": 1.22, "bonds_of_the_added_Zr": "O at 1.93, O at 1.99, O at 2.00, O at 2.00 Å", "atoms_with_most_spin": [{"atom": "Zr105", "spin": 0.35}, {"atom": "La26", "spin": 0.18, "from_the_added_atom_angstrom": 3.5, "bonds": "O at 2.29, O at 2.37, O at 2.40, O at 2.43, O at 2.55, O at 2.55 Å"}, {"atom": "La31", "spin": 0.13, "from_the_added_atom_angstrom": 3.7, "bonds": "O at 2.26, O at 2.35, O at 2.46, O at 2.56, O at 2.61, O at 2.63, O at 2.80 Å"}], "unpaired_electrons_tried_in_either_method": [1], "starts": {"HSE06": 1, "r²SCAN": 11}, "largest_force_ev_per_angstrom": 0.023, "relaxed_positions_of_atoms_that_moved_over_0.15_angstrom": {"Al14": [7.25, 7.5, 7.68], "La23": [6.93, 4.56, 6.23], "La27": [3.48, 6.06, 0.78], "La29": [7.06, 10.87, 9.86], "O51": [9.11, 3.99, 7.02], "O63": [8.25, 6.57, 6.59], "O65": [5.3, 2.82, 5.75], "O68": [5.4, 6.1, 10.8], "O69": [3.42, 4.24, 8.78], "O75": [6.97, 1.4, 7.89], "O83": [5.72, 6.6, 7.55], "Zr105": [4.94, 5.52, 9.03]}}, {"charge": "−1", "unpaired_electrons": 0, "carriers": "on or beside the defect", "lowest_of_the_charges_tried_at_fermi_levels": "above 4.95 eV", "formation_energy_in_r2scan_ev": 5.36, "correction_included_in_hse06_ev": -0.08, "bonds_of_the_added_Zr": "O at 1.94, O at 2.01, O at 2.02, O at 2.08 Å", "other_minima": [{"uncorrected_energy_over_this_in_hse06_ev": -0.28, "unpaired_electrons": 2, "carriers": "some trapped elsewhere in the film"}], "unpaired_electrons_tried_in_either_method": [0, 2], "starts": {"HSE06": 2, "r²SCAN": 12}, "largest_force_ev_per_angstrom": 0.03, "relaxed_positions_of_atoms_that_moved_over_0.15_angstrom": {"Al14": [7.3, 7.49, 7.68], "La23": [6.92, 4.56, 6.27], "La27": [3.46, 6.09, 0.77], "La29": [7.06, 10.9, 9.84], "La30": [7.04, 7.79, 11.47], "La31": [4.35, 8.62, 7.36], "O47": [6.18, 3.96, 8.54], "O63": [8.3, 6.56, 6.59], "O64": [5.9, 1.44, 3.22], "O65": [5.33, 2.81, 5.72], "O68": [5.35, 6.18, 10.81], "O69": [3.43, 4.16, 8.8], "O75": [6.98, 1.34, 7.92], "O83": [5.81, 6.54, 7.58], "O100": [2.58, 7.83, 11.06], "Zr105": [4.9, 5.52, 9.05]}}]}